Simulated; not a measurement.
{"formula": "Cs2Pb2I5Br", "space_group": "Amm2", "property": "orbital make-up of the electronic states", "method": {"name": "r²SCAN+rVV10, with Löwdin's projections of the states", "program": "our DFT code", "known_error": "In our tests on 61 crystals, our DFT code and VASP agreed within 0.05 eV on a centre and 1 point on a share nine times in ten, but another choice of orbitals often changes a share by 10 to 60% of itself, and typically moves a centre by 0.1 eV, or by 0.3 for an early metal's d and 0.7 for a metal's p."}, "notes": ["Our DFT code projects the states on free atoms' orbitals, made orthogonal by Löwdin's method, and our own script averages over energy, so counts and shares are approximate.", "A shell's centre is the mean energy of the middle 80% of its filled states, over all its element's atoms, and its marks are the means around their 10% and 90% points. Its count includes its share of the bonds, so a formally empty shell has one too.", "Energies are from the valence-band top, and states are counted down to −17 eV. A shell may have gaps between its marks, so its centre is a mean and needn't be a level. Weight in a distant band can pull a mark far out, and the centre too.", "The shares of the highest filled and the lowest empty state are means over any states that are degenerate with them. Those within 0.3 eV can differ, since a flatter band nearby can outweigh that state.", "The rest of the states lies in shells that aren't named, such as most elements' outer s, or in no orbital, as between the atoms. Most metals' empty p shells aren't projected on, so their neighbours' counts and shares take in part of that weight.", "The empty d shell of Cs isn't projected on, so the other atoms' shares take in part of that weight.", "These states are calculated without spin–orbit coupling, which would split Br 4p, Cs 5p, I 5p and Pb 6p, and could mix or swap the make-up of the band edges.", "The remaining notes are on the crystal's structure and ground state.", "Without spin–orbit coupling, the gap in r²SCAN+rVV10 of a compound of Pb, Bi or Po can be far wider than the real one, as it is in PbTe and Bi₂Te₃.", "With spin–orbit coupling a gap in r²SCAN+rVV10 is usually too narrow, so it needn't be nearer the real one than the gap without."], "caution": "The crystal's structure or ground state is in some doubt; see the notes after the results.", "structure": {"cell": {"a": 6.369, "b": 11.766, "c": 12.271}, "sites": [["Cs", "2a", 0, 0, 0], ["Cs", "2a", 0, 0, 0.4559], ["Pb", "4e", 0.5, 0.2355, 0.6998], ["I", "2b", 0.5, 0, 0.2601], ["I", "4d", 0, 0.2311, 0.7097], ["I", "4e", 0.5, 0.1841, 0.9532], ["Br", "2b", 0.5, 0, 0.6136]], "relaxed_in": "r²SCAN+rVV10", "starting_structure": "a calculated one, made by putting other elements into a structure from the Materials Project or the Crystallography Open Database and relaxing it with the learned potential PET-OMat"}, "values": {"filled_shells": {"Cs 5p": {"electrons_per_atom": 6.0, "centre_eV": -8.0, "lower_mark_eV": -8.0, "upper_mark_eV": -7.9}, "Pb 6s": {"electrons_per_atom": 2.0, "centre_eV": -7.28, "lower_mark_eV": -9.5, "upper_mark_eV": -1.6}, "Pb 6p": {"electrons_per_atom": 1.6, "centre_eV": null, "lower_mark_eV": null, "upper_mark_eV": -1.8}, "I 5p": {"electrons_per_atom": 5.4, "centre_eV": -1.72, "lower_mark_eV": -3.1, "upper_mark_eV": -1.0}, "Br 4p": {"electrons_per_atom": 5.5, "centre_eV": -2.3, "lower_mark_eV": -3.6, "upper_mark_eV": -1.3}}, "shares_within_0.3_eV_of_the_valence_band_top_percent": {"I 5p": 61, "Pb 6s": 24, "Br 4p": 9, "Pb 6p": 5, "the rest": 1}, "shares_within_0.3_eV_of_the_conduction_band_bottom_percent": {"Pb 6p": 81, "I 5p": 5, "the rest": 13}, "shares_of_the_highest_filled_state_percent": {"I 5p": 63, "Pb 6s": 26, "Br 4p": 10}, "shares_of_the_lowest_empty_state_percent": {"Pb 6p": 86, "the rest": 13}}, "ground_state": {"method": "r²SCAN+rVV10", "program": "our DFT code", "energy_above_hull_meV_per_atom": 32, "magnetic_order": "none"}, "notes_on_the_results": {"notes": ["Part of Pb 6p lies far down, among the s bands, which pull its lower mark down to −12.2 eV, and can pull its centre too, which comes out at −3.99 eV, so neither is given as a value.", "The highest energy at which Cs 5p holds most of the states is −7.91 eV, with no empty range between that and the next filled states.", "The remaining notes are on the crystal's structure and ground state.", "The crystal's relaxation moved far from the starting structure."]}, "run_times": {"this_property": ["Our DFT code, r²SCAN+rVV10 single point with density of states (10 atoms, 36 k-points, 441-point k-mesh for the density of states): 27 s on 16 vCPUs (AMD EPYC)."]}}